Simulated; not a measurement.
{"material": "amorphous Hf₄₈Sr₂₂La₂₀Ba₁₀ oxide", "nominal_atomic_percent": {"Ba": 3.88, "Hf": 18.6, "La": 7.75, "O": 61.24, "Sr": 8.53}, "how_its_cells_were_made": "The learned potential PET-MAD-S 1.6 cooled 6 melts of about 102 atoms (starting temperature 4400 to 4500 K) at 96 to 99 K/ps, with its pressure corrected to DFT's, to 45% of their starting temperature, and then to 300 K in a few ps. VASP, in r²SCAN+rVV10 without spin, then relaxed each glass's atoms and volume at 0 K. Springs kept the hot anions from pairing. So fast a quench leaves more disorder than a real glass has, and the composition may really crystallise or unmix.", "cell": "Number 5 of 6. One cell's values scatter about the glass's.", "atoms_in_the_cell": {"Ba": 4, "Hf": 19, "La": 8, "O": 62, "Sr": 8}, "structure": {"method": "A learned potential's quench, last relaxed in r²SCAN+rVV10 by our DFT code.", "cubic_cell_side_angstrom": 11.608, "positions_angstrom": {"Ba": [[10.16, 9.22, 1.65], [3.38, 7.68, 3.24], [3.41, 2.52, 7.61], [0.98, 11.0, 8.25]], "Hf": [[0.1, 4.3, 8.17], [9.54, 3.76, 3.2], [1.88, 11.2, 0.97], [10.83, 1.05, 2.18], [4.33, 2.1, 11.01], [0.46, 2.86, 11.34], [5.95, 5.09, 9.09], [3.94, 3.33, 2.86], [4.15, 10.61, 6.13], [4.52, 0.07, 2.46], [2.03, 8.55, 10.95], [6.87, 6.14, 3.29], [4.96, 5.19, 5.74], [9.71, 9.89, 6.14], [10.88, 7.51, 8.12], [8.43, 9.89, 9.95], [7.03, 11.42, 7.42], [6.61, 3.98, 0.63], [4.3, 10.58, 9.79]], "La": [[9.85, 1.77, 6.16], [1.42, 4.72, 5.06], [9.02, 6.37, 10.84], [5.8, 8.04, 0.54], [2.74, 7.42, 7.35], [6.77, 7.96, 7.44], [8.4, 5.05, 6.48], [0.58, 5.93, 1.71]], "O": [[9.93, 8.51, 9.64], [9.27, 11.57, 2.33], [8.05, 1.41, 7.83], [6.51, 6.48, 5.41], [3.83, 3.37, 5.05], [2.02, 4.86, 8.34], [8.48, 3.16, 4.85], [2.47, 7.06, 0.57], [4.87, 6.31, 7.63], [8.54, 9.99, 7.89], [11.56, 8.95, 6.78], [0.63, 11.43, 2.81], [4.06, 8.88, 10.88], [9.23, 7.66, 6.8], [3.14, 8.95, 5.54], [7.5, 4.42, 10.49], [9.77, 3.67, 7.54], [3.71, 9.77, 8.1], [6.4, 10.36, 9.33], [7.85, 8.57, 11.33], [6.1, 9.75, 6.31], [4.67, 3.62, 9.61], [0.83, 7.62, 3.48], [3.88, 0.33, 0.42], [6.91, 5.92, 1.27], [2.48, 0.1, 6.28], [5.34, 6.3, 10.47], [2.25, 10.61, 10.49], [4.57, 3.79, 0.92], [11.34, 2.7, 9.53], [4.92, 11.25, 4.37], [0.87, 9.45, 0.67], [9.53, 9.2, 4.33], [6.15, 7.92, 2.95], [7.62, 6.09, 8.47], [10.66, 3.0, 1.35], [10.1, 6.74, 1.12], [0.09, 6.03, 6.73], [5.42, 4.82, 3.65], [0.69, 3.01, 6.55], [11.16, 4.86, 3.67], [0.64, 4.8, 11.32], [3.01, 10.27, 2.4], [8.95, 11.53, 10.76], [2.92, 1.61, 2.68], [11.05, 11.37, 6.03], [10.75, 2.13, 3.87], [10.59, 5.79, 9.13], [5.56, 1.86, 2.71], [8.68, 5.6, 3.87], [1.2, 7.98, 9.19], [6.03, 10.56, 1.76], [4.1, 0.9, 9.42], [0.38, 0.87, 0.44], [8.21, 11.41, 5.7], [6.36, 2.16, 11.28], [3.21, 6.14, 5.47], [8.01, 3.36, 1.87], [6.11, 4.04, 6.92], [2.41, 2.7, 11.08], [5.31, 0.64, 6.89], [2.4, 4.6, 2.87]], "Sr": [[1.48, 1.41, 4.63], [7.09, 9.98, 3.93], [8.79, 2.38, 9.77], [1.06, 9.77, 4.56], [2.98, 5.13, 10.69], [10.5, 7.01, 4.68], [7.47, 0.7, 1.09], [6.24, 2.03, 5.04]]}}, "density": {"method": "The volume that VASP's r²SCAN+rVV10 gave after the learned potential's quench.", "known_error": "It was 4% from the measured density (root mean square) in 45 oxide glasses and dense films.", "g_per_cm3": 7.16}, "thermal_conductivity": {"method": "Calculated by the harmonic theory of Allen and Feldman, in r²SCAN+rVV10 without spin, by our plane-wave PAW DFT code. That relaxed the cell's atoms again at its volume, to 0.003 eV/Å, and found its force constants by perturbation theory, at 500 eV and Γ. They were interpolated to 4×4×4 wavevectors, with the long-ranged forces of the Born charges. A mode's diffusivity sums its couplings to the others by the heat flux, and we gave that sum's delta function a Gaussian's standard deviation of 0.88 meV, which is four spacings of the lower half of the modes. The modes have Bose–Einstein statistics, and the structure is frozen at every temperature. Anharmonicity, the long free paths of sound waves, any electrons' heat and a film's interfaces are left out.", "known_error": "It usually reads low, and it failed its check on films. For about 55 bulk oxide glasses at room temperature, it gave a median 0.8 of the measured value, and 0.65 to 1.1 for eight in ten. About a quarter of those were measured as diffusivities, which we multiplied by our own heat capacities. For 19 oxide and nitride films the median was 0.8 too, but that range was 0.5 to 1.6, and it predicted the changes between one laboratory's films no better than assuming none. In–Zn and In–Ga–Zn oxides read 0.45 to 0.75, and no oxide of Hf or Zr could be checked. Other temperatures are nearly unchecked, and the cold values can be much lower still, as Si₃N₄'s was at 100 K.", "cautions": ["Some of these results are doubtful; see the notes after them."], "at_300_k_w_per_m_k": 0.68, "along_x_y_and_z_at_300_k_w_per_m_k": [0.707, 0.682, 0.65], "by_temperature_w_per_m_k": {"100 K": 0.398, "150 K": 0.511, "200 K": 0.589, "250 K": 0.643, "300 K": 0.68, "400 K": 0.724, "500 K": 0.748, "600 K": 0.762}, "notes_on_the_results": {"cautions": ["In this cell, some interpolated modes away from Γ are imaginary, and are left out."]}}, "dielectric_response": {"method": "Perturbation theory in r²SCAN+rVV10 by our DFT code, on a shifted 2×2×2 mesh, with the ions' part from the harmonic modes at Γ. One soft mode can dominate that part in a cell.", "known_error": "These weren't themselves checked against measurements. In 356 oxide cells both constants were a median 2% above those of a method in VASP, whose static constant erred by about 25% against measured oxides. That one was 1.6 to 1.8 times too high for five of nine films with much La or Zr, and only 0.4 to 0.6 of the four highest measured constants, those of Nb₂O₅, SrTa₂O₆, LaLuO₃ and a bismuth borate.", "electronic_dielectric_constant": 3.88, "static_dielectric_constant": 22.0, "mean_born_charges_e": {"Ba": 2.8, "Hf": 4.57, "La": 4.12, "O": -2.44, "Sr": 2.51}}, "run_times": ["r²SCAN+rVV10 relaxation, perturbation theory with a field and Allen–Feldman sums in our DFT code (101 atoms): 890 s on 16 vCPUs (AMD EPYC)."]}